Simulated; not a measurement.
{"formula": "PbCdZnO4", "space_group": "Imma", "property": "band gap", "method": {"name": "HSE06, without phonons or spin–orbit coupling, but for the values that name the coupling", "program": "dft", "known_error": "In our tests on 31 oxides and halides of Zn, Cd, Ga, In, Ge, Sn or Sb, HSE06's gap was nearly always narrower than the measured one, by 0.55 eV on average."}, "notes": ["The change that spin–orbit coupling makes to the gap is from HSE06 made self-consistent with it."], "values": {"band_gap_eV": 1.21, "gap_type": "direct", "valence_top_at": "Γ", "conduction_bottom_at": "Γ", "least_direct_gap_eV": 1.21, "band_gap_with_spin_orbit_eV": 1.22, "least_direct_gap_with_spin_orbit_eV": 1.22}, "structure": {"cell": {"a": 6.284, "b": 6.617, "c": 9.07}, "sites": [["Pb", "4a", 0, 0, 0], ["Cd", "4c", 0.25, 0.25, 0.25], ["Zn", "4e", 0, 0.25, 0.642], ["O", "8h", 0, 0, 0.236], ["O", "8i", 0.2405, 0.25, 0.995]], "relaxed_in": "r²SCAN", "starting_structure": "a calculated one from the Alexandria database"}, "ground_state": {"method": "r²SCAN", "program": "dft", "energy_above_hull_meV_per_atom": 58, "band_gap_eV": 0.22, "band_gap_with_spin_orbit_eV": 0.24, "magnetic_order": "none"}, "notes_on_the_results": {"notes": ["The coupling changes the ground state's gap by at most a third, and on average narrows its direct gaps by under a third of the least one, so the bands are taken not to be inverted by it."]}, "run_times": {"this_property": ["HSE06 single point with band energies (14 atoms, 75 k-points, bands at 4 k-points): 39 s on 16 vCPUs (Intel Xeon).", "HSE06+SOC single point (14 atoms, 75 k-points): 3.2 min on 16 vCPUs (Intel Xeon).", "Together these used 62 vCPU-minutes."]}}